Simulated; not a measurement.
{"formula": "ZrTaO4", "space_group": "I4_1md", "property": "magnetic ground state among collinear orders", "method": {"name": "r²SCAN", "program": "dft", "known_error": "On insulators without a U in our tests, it told rightly whether a magnet has a net moment or is an antiferromagnet in 124 of 135, missed measured ordered moments by 0.4 μB on average, and gave an order to 9 of 22 that really have none. Its competing phases and elements may have used one too. Put on one zero, their energies agreed within 0.13 meV per atom in nine of ten, but about one magnetic run in fifty ended in another state."}, "notes": ["The moments are spins alone, and a site's is that within a sphere whose radius is about 0.4 of its atom's shortest bond.", "The values with spin–orbit coupling rest on a further run, with no atom moved and the spins started along c. All the others leave it out.", "The ground state's two gaps alone don't show whether spin–orbit coupling has inverted the bands."], "caution": "Some of these results are doubtful; see the notes after them.", "values": {"magnetic_order": "antiferromagnetic", "kind_of_order_is_decided_in_this_method": true, "net_moment_μB_per_formula_unit": 0.0, "site_moments_μB": {"Zr": [0.06, -0.06], "Ta": [0.23, -0.23]}, "with_spin_orbit": {"sizes_of_spin_moments_μB": {"Ta": 0.22}}, "without_it_on_the_same_k_points": {"sizes_of_spin_moments_μB": {"Ta": 0.23}}, "list_of_orders": [{"order": "parallel spins", "energy_meV_per_magnetic_atom": 0}, {"order": "the ground state's order (spins opposed in 1/4 of the Ta–Ta pairs at 3.77 Å)", "energy_meV_per_magnetic_atom": 19.0}, {"order": "spins opposed in half of the Ta–Ta pairs at 3.77 Å (0.2 μB on only half of the Ta)", "energy_meV_per_magnetic_atom": 28}, {"order": "no moments", "energy_meV_per_magnetic_atom": 32}]}, "structure": {"cell": {"a": 6.875, "c": 6.262}, "sites": [["Zr", "4a", 0, 0, 0], ["Ta", "4a", 0, 0, 0.4962], ["O", "8b", 0, 0.292, 0.5167], ["O", "8b", 0, 0.3025, 0.991]], "relaxed_in": "r²SCAN", "starting_structure": "a calculated one from the Alexandria database"}, "ground_state": {"method": "r²SCAN", "program": "dft", "energy_above_hull_meV_per_atom": 114}, "notes_on_the_results": {"notes": ["By their coarse meshes of k-points, the list's energies can be several meV off.", "Spins are opposed in 1/4 of the Ta–Ta pairs at 3.78 Å. The spins form (101) layers 1.2 to 3.5 Å apart, two up and two down.", "This is the lowest state found from nine collinear starts. The list's distances and energies, per Ta, are from rougher runs with fewer k-points, on the structure relaxed from parallel spins. With the two compared states relaxed and with the full k-points, this state lies 10.6 meV per Ta below parallel spins.", "In its magnetic order, a distortion strains the crystal by up to 0.3% and shifts atoms by up to 0.07 Å, which is averaged out in the structure that is given. Before that averaging, half of Ta has 6 O (1 at 2.00, 3 at 2.03 and 2 at 2.05 Å) and half has 6 O at 2.01 to 2.05 Å.", "In r²SCAN, a gap as narrow as this crystal's is often half the real one, or less."]}}